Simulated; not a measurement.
{"formula": "CaCu2F8", "space_group": "I422", "property": "Bader charges", "method": {"name": "r²SCAN, with Bader's analysis of the density", "program": "our DFT code", "known_error": "In our tests on over 100 crystals, our DFT code's and VASP's mean charges of an element differed by 0.01 e in the median, and by about 0.3 e at most, in perchlorates, where our DFT code's match a calculation with all the electrons."}, "notes": ["A Bader charge is not an oxidation state: in a salt it's usually smaller, and in an alloy it also counts how the atoms share the space.", "Our own script averages the atoms' charges, and gives any maximum of the density on a bond between two like atoms of a non-metal or metalloid to those atoms.", "The remaining notes are on the crystal's structure and ground state.", "In our tests on oxides and fluorides of Cu or Ag that is beyond divalent, the gap in r²SCAN was typically 45 to 65% narrower than HSE06's, which may itself be too wide."], "structure": {"cell": {"a": 5.328, "c": 10.213}, "sites": [["Ca", "2a", 0, 0, 0], ["Cu", "4d", 0, 0.5, 0.25], ["F", "16k", 0.1607, 0.327, 0.8698]], "relaxed_in": "r²SCAN", "starting_structure": "a calculated one from the Alexandria database"}, "values": {"mean_charges_e": {"Ca": 1.72, "Cu": 1.6, "F": -0.62}, "mean_basin_volumes_Å3": {"Ca": 11.3, "Cu": 8.9, "F": 14.1}}, "ground_state": {"method": "r²SCAN", "program": "our DFT code", "energy_above_hull_meV_per_atom": 75, "magnetic_order": "none"}, "notes_on_the_results": {"notes": ["The basins leave out 2% of the cell, where the density is under 0.001 electrons per bohr³.", "The remaining notes are on the crystal's structure and ground state.", "The crystal's relaxation began in space group I222 with 11 atoms in the primitive cell, and ended within 0.03 Å of the higher symmetry of space group I422."]}, "run_times": {"this_property": ["Our DFT code, r²SCAN single point with Bader charges (11 atoms, 245 k-points): 18 s on 4 vCPUs (AMD EPYC)."]}}